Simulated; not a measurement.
{"formula": "Ca2NiN2", "space_group": "I4/mmm", "property": "quasiparticle band gap", "method": {"name": "G₀W₀ from r²SCAN, without phonons or spin–orbit coupling, but for the values that name the coupling", "program": "VASP 6.6.1", "known_error": "In our tests on 16 magnetic insulators of 3d metals, G₀W₀ from r²SCAN missed the measured gap, mostly an optical one, by 0.35 eV on average and by 1.1 at worst, and was usually too narrow."}, "notes": ["Whether the gap is direct is judged in the zone of the magnetic cell, which is twice as large as the crystal's primitive cell and folds its bands.", "VASP gives the quasiparticle levels, in the ground state's magnetic order, and our own scripts extrapolate them in k-points and basis and interpolate them between k-points.", "The remaining notes are on the crystal's structure and ground state.", "r²SCAN can choose the wrong magnetic order, or give one to a crystal that really has none."], "values": {"band_gap_eV": 1.84, "gap_type": "indirect", "least_direct_gap_eV": 2.15, "numerical_error_eV": 0.15, "band_gap_with_spin_orbit_eV": 1.83, "band_gap_in_r²SCAN_eV": 0.94, "quasiparticle_weight_at_valence_top": 0.68, "quasiparticle_weight_at_conduction_bottom": 0.67}, "structure": {"cell": {"a": 3.558, "c": 12.069}, "sites": [["Ca", "4e", 0, 0, 0.3476], ["Ni", "2a", 0, 0, 0], ["N", "4e", 0, 0, 0.1444]], "relaxed_in": "r²SCAN", "starting_structure": "a measured one from the Crystallography Open Database"}, "ground_state": {"method": "r²SCAN", "program": "our DFT code", "energy_above_hull_meV_per_atom": 0, "band_gap_eV": 0.93, "magnetic_order": "antiferromagnetic"}, "notes_on_the_results": {"notes": ["In r²SCAN the conduction-band bottom lies elsewhere.", "By their charge within the atoms' spheres, the states at the top are 44% N p and 28% Ni d, and those at the bottom 45% Ni d and 17% N p. In these runs r²SCAN's own gap is 0.94 eV. The electrons' permittivity ε∞, in the RPA on r²SCAN's orbitals, is 6.3 on the finest mesh, and 7.8 on the one before. The quasiparticles' weights Z are 0.68 at the top and 0.67 at the bottom.", "Convergence: meshes of 8 and 15 k-points, with the screening and the empty bands cut off at 100 eV, put the two edge states 2.00 eV apart. Extrapolating the mesh changes that by +0.02 eV, and extrapolating the basis by −0.18 eV. These steps are numerical, and only their sum is G₀W₀'s gap. The basis's effect was found on a coarse mesh, with cutoffs of up to 360 eV, and carried to these states by a fit on their orbitals. The gap's numerical error is about ±0.15 eV, mostly from the basis.", "With spin–orbit coupling and the spins along c, the gap is 1.83 eV. The shifts are those of like states in self-consistent r²SCAN+U, at the edges' k-points and others near them in energy. That run has a U of 4 eV, starts from the collinear filling of the d orbitals, and tries no other."]}, "run_times": {"this_property": ["Our DFT code, r²SCAN single point with band energies (10 atoms, 256 k-points, bands at 5 k-points, spin-polarised): 22 s on 4 vCPUs (Intel Xeon)."]}}